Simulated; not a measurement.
{"material": "β-Al₁.₂₅Ga₀.₇₅O₃/β-AlGaO₃ on β-Al₁.₂₅In₀.₂₅Ga₀.₅O₃(001)", "family": "junctions of β-Ga₂O₃'s alloys", "design": {"substrate": "beta-Al1.25In0.25Ga0.5O3", "face": "001", "first": "beta-Al1.25Ga0.75O3", "second": "beta-AlGaO3"}, "junction": "β-Al₁.₂₅Ga₀.₇₅O₃/β-AlGaO₃ on β-Al₁.₂₅In₀.₂₅Ga₀.₅O₃(001)", "structure": "β-gallia", "substrate": "β-Al₁.₂₅In₀.₂₅Ga₀.₅O₃", "face": "(001)", "method": {"program": "dft", "version": "0.2.0 for most permittivities and relaxations of superlattices", "settings": "PAW at 520 eV. Each layer is relaxed in r²SCAN as a strained bulk crystal. Its band edges are those of a dielectric-dependent hybrid, which is PBE0 with its share of exact exchange set once to the inverse of the layer's electronic permittivity in r²SCAN. r²SCAN adds the shifts from a finer k-mesh and from spin–orbit coupling. The potentials at the atoms of an r²SCAN superlattice line up the two layers, whose middles are held while the interfaces relax, and the barriers are the mean of its two interfaces'."}, "check_against_measurements": {"summary": "The barrier for electrons was compared with 10 measured junctions of β-(Al,Ga)₂O₃ on β-Ga₂O₃ (Bhuiyan et al., 2020, 2021 and 2023; Wakabayashi et al., 2018), each a valence offset from photoemission plus measured gaps, with up to 52% Al, which was rounded to eighths. Its mean error was 0.07 eV in a value and 0.12 eV in a change between two junctions, but nine of the ten come from one laboratory and are uncertain by 0.15 to 0.2 eV, and four are on (100), which isn't offered here since its calculated value depends by up to 0.2 eV on where the alloy's cell is cut. The barrier for holes, on which the type of alignment rests, failed its check, and the face's effect, alloys with In or more Al, other substrates and the gaps are unchecked.", "properties": {"barrier for electrons": {"bar": "met", "least_change_taken_as_resolved": "0.2 eV"}}, "failed": {"barrier for holes": "an error in a change of 0.133 eV, against a bar of 0.06 and 0.125 for predicting no change"}}, "warnings": "An alloy is one small ordered cell, the interfaces are undoped, and the atoms don't vibrate. Whether a layer could be grown, or would relax its strain, separate or take another structure, is untested.", "definitions": "The barrier for electrons is the second layer's conduction edge less the first's, and that for holes is the first's valence edge less the second's. Of the four methods, the last is the result, and the only one that the check against measurements speaks of. The substrate only sets the lattice in the plane. Strain is positive under tension, against a lattice that in an alloy is interpolated linearly between calculated ones.", "barriers_from_the_first_layer_into_the_second_eV": {"r²SCAN": {"electrons": -0.185, "holes": -0.014}, "HSE06": {"electrons": -0.168, "holes": -0.036}, "dielectric-dependent hybrid": {"electrons": -0.202, "holes": -0.102}, "that hybrid with spin–orbit coupling": {"electrons": -0.202, "holes": -0.102}}, "calculated_alignment": "straddling (type I)", "layers": [{"material": "β-Al₁.₂₅Ga₀.₇₅O₃", "is_an_ordered_model_of_an_alloy": true, "strains_along_the_cell_vectors_in_the_plane_percent": [1.52, 1.59], "principal_strains_in_the_plane_percent": [1.52, 1.59], "strain_along_the_growth_percent": -0.9, "mean_bonds_A": {"Al–O": 1.946, "Al–O in tetrahedra": 1.792, "Ga–O in tetrahedra": 1.846}, "electronic_permittivity_r2scan": 3.26, "share_of_exact_exchange": 0.307, "orbitals_of_the_edges_r2scan": {"valence": {"O 2p": 0.98, "Al 3p": 0.006, "Ga 4p": 0.007}, "conduction": {"O 2s": 0.306, "O 2p": 0.063, "Al 3s": 0.244, "Ga 4s": 0.378, "Ga 4p": 0.005}}, "gap_eV": {"r²SCAN": 4.025, "HSE06": 5.158, "dielectric-dependent hybrid": 6.491, "that hybrid with spin–orbit coupling": 6.492}, "structure_before_relaxing_A": {"symbols": ["O", "O", "O", "O", "O", "O", "O", "O", "O", "O", "O", "O", "Al", "Al", "Al", "Al", "Al", "Ga", "Ga", "Ga"], "cell": [[12.157, 0.0, 0.0], [0.0, 3.005, 0.0], [-1.359941, 0.0, 5.471099]], "positions": [[1.856312, 0.0, 0.601821], [7.934812, 1.5025, 0.601821], [5.680367, 0.0, 1.406073], [11.758867, 1.5025, 1.406073], [9.459545, 0.0, 2.39087], [3.381045, 1.5025, 2.39087], [1.337514, 0.0, 3.080229], [7.416014, 1.5025, 3.080229], [5.116692, 0.0, 4.065027], [-0.961808, 1.5025, 4.065027], [8.940748, 0.0, 4.869278], [2.862248, 1.5025, 4.869278], [7.596599, 0.0, 1.717925], [1.518099, 1.5025, 1.717925], [3.200461, 0.0, 3.753174], [9.278961, 1.5025, 3.753174], [10.784082, 0.0, 1.121575], [4.705582, 1.5025, 1.121575], [0.012977, 0.0, 4.349524], [6.091477, 1.5025, 4.349524]]}, "structure_after_relaxing_A": {"symbols": ["O", "O", "O", "O", "O", "O", "O", "O", "O", "O", "O", "O", "Al", "Al", "Al", "Al", "Al", "Ga", "Ga", "Ga"], "cell": [[12.157, 0.0, 0.0], [0.0, 3.005, 0.0], [-1.417432, 0.0, 5.472361]], "positions": [[1.765983, -0.0, 0.643188], [7.891406, 1.5025, 0.627235], [5.748051, 0.0, 1.435791], [11.731107, 1.5025, 1.41292], [9.443048, 0.0, 2.353505], [3.305364, 1.5025, 2.37957], [1.323828, 0.0, 3.080934], [7.448764, 1.5025, 3.095657], [5.00495, -0.0, 4.033023], [-1.062476, 1.5025, 4.036789], [8.982821, 0.0, 4.886165], [2.848507, 1.5025, 4.838291], [7.609262, 0.0, 1.730801], [1.453001, 1.5025, 1.733432], [3.156137, 0.0, 3.729405], [9.257487, 1.5025, 3.758871], [10.796956, 0.0, 1.139348], [4.717736, 1.5025, 1.140372], [-0.057162, -0.0, 4.340542], [6.030913, 1.5025, 4.327768]]}}, {"material": "β-AlGaO₃", "is_an_ordered_model_of_an_alloy": true, "strains_along_the_cell_vectors_in_the_plane_percent": [1.05, 1.04], "principal_strains_in_the_plane_percent": [1.04, 1.05], "strain_along_the_growth_percent": -0.75, "mean_bonds_A": {"Al–O": 1.942, "Ga–O in tetrahedra": 1.848}, "electronic_permittivity_r2scan": 3.35, "share_of_exact_exchange": 0.298, "orbitals_of_the_edges_r2scan": {"valence": {"O 2p": 0.981, "Ga 4p": 0.008}, "conduction": {"O 2s": 0.308, "O 2p": 0.056, "Al 3s": 0.203, "Ga 4s": 0.427}}, "gap_eV": {"r²SCAN": 3.826, "HSE06": 4.954, "dielectric-dependent hybrid": 6.187, "that hybrid with spin–orbit coupling": 6.187}, "structure_before_relaxing_A": {"symbols": ["O", "O", "O", "O", "O", "O", "O", "O", "O", "O", "O", "O", "Al", "Al", "Al", "Al", "Ga", "Ga", "Ga", "Ga"], "cell": [[12.157, 0.0, 0.0], [0.0, 3.005, 0.0], [-1.366919, 0.0, 5.511499]], "positions": [[1.855544, 0.0, 0.606265], [7.934044, 1.5025, 0.606265], [5.678574, 0.0, 1.416455], [11.757074, 1.5025, 1.416455], [9.456495, 0.0, 2.408525], [3.377995, 1.5025, 2.408525], [1.333586, 0.0, 3.102974], [7.412086, 1.5025, 3.102974], [5.111507, 0.0, 4.095044], [-0.966993, 1.5025, 4.095044], [8.934537, 0.0, 4.905234], [2.856037, 1.5025, 4.905234], [7.594407, 0.0, 1.730611], [1.515907, 1.5025, 1.730611], [3.195674, 0.0, 3.780888], [9.274174, 1.5025, 3.780888], [10.782652, 0.0, 1.129857], [4.704152, 1.5025, 1.129857], [0.007429, 0.0, 4.381642], [6.085929, 1.5025, 4.381642]]}, "structure_after_relaxing_A": {"symbols": ["O", "O", "O", "O", "O", "O", "O", "O", "O", "O", "O", "O", "Al", "Al", "Al", "Al", "Ga", "Ga", "Ga", "Ga"], "cell": [[12.157, 0.0, 0.0], [0.0, 3.005, 0.0], [-1.425679, 0.0, 5.504237]], "positions": [[1.80412, -0.0, 0.63837], [7.88262, 1.5025, 0.63837], [5.729369, -0.0, 1.43974], [11.807869, 1.5025, 1.43974], [9.393944, -0.0, 2.40143], [3.315444, 1.5025, 2.40143], [1.337377, -0.0, 3.102807], [7.415877, 1.5025, 3.102807], [5.001952, -0.0, 4.064497], [-1.076548, 1.5025, 4.064497], [8.927201, -0.0, 4.865867], [2.848701, 1.5025, 4.865867], [7.574526, -0.0, 1.743274], [1.496026, 1.5025, 1.743274], [3.156795, -0.0, 3.760963], [9.235295, 1.5025, 3.760963], [10.784231, -0.0, 1.140639], [4.705731, 1.5025, 1.140639], [-0.05291, -0.0, 4.363598], [6.02559, 1.5025, 4.363598]]}}], "superlattice": {"thicknesses_A": {"β-Al₁.₂₅Ga₀.₇₅O₃": 13.7, "β-AlGaO₃": 13.8}, "atoms_held": [1, 4, 7, 10, 13, 16, 19, 21, 23, 25, 26, 28, 31, 34, 37, 39, 41, 44, 46, 48, 51, 53, 54, 56, 58, 60, 63, 66, 69, 72, 75, 78, 80, 82, 85, 88, 91, 93, 95, 98], "structure_before_relaxing_A": {"symbols": ["O", "O", "O", "O", "O", "O", "O", "O", "O", "O", "O", "O", "O", "O", "O", "O", "O", "O", "O", "O", "O", "O", "O", "O", "O", "O", "O", "O", "O", "O", "Al", "Al", "Al", "Al", "Al", "Al", "Al", "Al", "Al", "Al", "Al", "Al", "Al", "Ga", "Ga", "Ga", "Ga", "Ga", "Ga", "Ga", "O", "O", "O", "O", "O", "O", "O", "O", "O", "O", "O", "O", "O", "O", "O", "O", "O", "O", "O", "O", "O", "O", "O", "O", "O", "O", "O", "O", "O", "O", "Al", "Al", "Al", "Al", "Al", "Al", "Al", "Al", "Al", "Al", "Ga", "Ga", "Ga", "Ga", "Ga", "Ga", "Ga", "Ga", "Ga", "Ga"], "cell": [[12.157, 0.0, 0.0], [0.0, 3.005, 0.0], [5.049223, 0.0, 27.441495]], "positions": [[1.765983, 0.0, 0.643188], [12.505551, 0.0, 6.115549], [11.088119, 0.0, 11.58791], [7.891406, 1.5025, 0.627235], [6.473974, 1.5025, 6.099596], [5.056542, 1.5025, 11.571957], [5.748051, 0.0, 1.435791], [4.330619, 0.0, 6.908152], [2.913187, 0.0, 12.380513], [11.731107, 1.5025, 1.41292], [10.313675, 1.5025, 6.885281], [8.896243, 1.5025, 12.357642], [9.443048, 0.0, 2.353505], [8.025616, 0.0, 7.825866], [6.608184, 0.0, 13.298227], [3.305364, 1.5025, 2.37957], [1.887932, 1.5025, 7.851931], [12.6275, 1.5025, 13.324292], [1.323828, 0.0, 3.080934], [12.063396, 0.0, 8.553295], [7.448764, 1.5025, 3.095657], [6.031332, 1.5025, 8.568018], [5.00495, 0.0, 4.033023], [3.587518, 0.0, 9.505384], [11.094524, 1.5025, 4.036789], [9.677092, 1.5025, 9.50915], [8.982821, 0.0, 4.886165], [7.565389, 0.0, 10.358526], [2.848507, 1.5025, 4.838291], [13.588075, 1.5025, 10.310652], [7.609262, 0.0, 1.730801], [6.19183, 0.0, 7.203162], [4.774398, 0.0, 12.675523], [1.453001, 1.5025, 1.733432], [12.192569, 1.5025, 7.205793], [10.775137, 1.5025, 12.678154], [3.156137, 0.0, 3.729405], [1.738705, 0.0, 9.201766], [9.257487, 1.5025, 3.758871], [7.840055, 1.5025, 9.231232], [10.796956, 0.0, 1.139348], [9.379524, 0.0, 6.611709], [7.962092, 0.0, 12.08407], [4.717736, 1.5025, 1.140372], [3.300304, 1.5025, 6.612733], [14.039872, 1.5025, 12.085094], [12.099838, 0.0, 4.340542], [10.682406, 0.0, 9.812903], [6.030913, 1.5025, 4.327768], [4.613481, 1.5025, 9.800129], [9.704701, 0.0, 17.071391], [8.279021, 0.0, 22.575628], [3.626201, 1.5025, 17.071391], [14.357522, 1.5025, 22.575628], [13.62995, 0.0, 17.872761], [12.204271, 0.0, 23.376998], [7.55145, 1.5025, 17.872761], [6.125771, 1.5025, 23.376998], [5.137524, 0.0, 18.834451], [15.868845, 0.0, 24.338688], [11.216025, 1.5025, 18.834451], [9.790345, 1.5025, 24.338688], [10.663637, 0.0, 14.031591], [9.237958, 0.0, 19.535828], [7.812278, 0.0, 25.040065], [4.585137, 1.5025, 14.031591], [15.316458, 1.5025, 19.535828], [13.890779, 1.5025, 25.040065], [14.328212, 0.0, 14.993281], [12.902532, 0.0, 20.497518], [11.476854, 0.0, 26.001755], [8.249712, 1.5025, 14.993281], [6.824032, 1.5025, 20.497518], [5.398354, 1.5025, 26.001755], [6.096461, 0.0, 15.794651], [4.670782, 0.0, 21.298888], [15.402103, 0.0, 26.803125], [12.174961, 1.5025, 15.794651], [10.749282, 1.5025, 21.298888], [9.323602, 1.5025, 26.803125], [15.475107, 0.0, 18.176295], [14.049428, 0.0, 23.680532], [9.396606, 1.5025, 18.176295], [7.970927, 1.5025, 23.680532], [12.483054, 0.0, 14.689747], [11.057376, 0.0, 20.193984], [9.631696, 0.0, 25.698221], [6.404555, 1.5025, 14.689747], [4.978876, 1.5025, 20.193984], [15.710197, 1.5025, 25.698221], [6.527811, 0.0, 17.57366], [5.102132, 0.0, 23.077897], [12.606312, 1.5025, 17.57366], [11.180633, 1.5025, 23.077897], [9.27335, 0.0, 15.292382], [7.84767, 0.0, 20.796619], [6.421992, 0.0, 26.300856], [3.19485, 1.5025, 15.292382], [13.926171, 1.5025, 20.796619], [12.500492, 1.5025, 26.300856]]}, "structure_after_relaxing_A": {"symbols": ["O", "O", "O", "O", "O", "O", "O", "O", "O", "O", "O", "O", "O", "O", "O", "O", "O", "O", "O", "O", "O", "O", "O", "O", "O", "O", "O", "O", "O", "O", "Al", "Al", "Al", "Al", "Al", "Al", "Al", "Al", "Al", "Al", "Al", "Al", "Al", "Ga", "Ga", "Ga", "Ga", "Ga", "Ga", "Ga", "O", "O", "O", "O", "O", "O", "O", "O", "O", "O", "O", "O", "O", "O", "O", "O", "O", "O", "O", "O", "O", "O", "O", "O", "O", "O", "O", "O", "O", "O", "Al", "Al", "Al", "Al", "Al", "Al", "Al", "Al", "Al", "Al", "Ga", "Ga", "Ga", "Ga", "Ga", "Ga", "Ga", "Ga", "Ga", "Ga"], "cell": [[12.157, 0.0, 0.0], [0.0, 3.005, 0.0], [5.049223, 0.0, 27.441495]], "positions": [[1.75798, -0.0, 0.625533], [12.505551, 0.0, 6.115549], [11.084066, 0.0, 11.595043], [7.88954, 1.5025, 0.625517], [6.473974, 1.5025, 6.099596], [5.048708, 1.5025, 11.569335], [5.747575, -0.0, 1.43471], [4.330619, 0.0, 6.908152], [2.901083, -0.0, 12.379281], [11.727461, 1.5025, 1.409973], [10.313675, 1.5025, 6.885281], [8.893472, 1.5025, 12.3654], [9.441888, -0.0, 2.354676], [8.025616, 0.0, 7.825866], [6.60712, -0.0, 13.287964], [3.302555, 1.5025, 2.373117], [1.887932, 1.5025, 7.851931], [12.624014, 1.5025, 13.334867], [1.321507, -0.0, 3.074462], [12.063396, 0.0, 8.553295], [7.447965, 1.5025, 3.09497], [6.031332, 1.5025, 8.568018], [5.003583, -0.0, 4.032337], [3.587518, 0.0, 9.505384], [11.094263, 1.5025, 4.037706], [9.677092, 1.5025, 9.50915], [8.982821, 0.0, 4.886165], [7.566443, 0.0, 10.357986], [2.848507, 1.5025, 4.838291], [13.584726, 1.5025, 10.310304], [7.608494, -0.0, 1.728281], [6.19183, 0.0, 7.203162], [4.758232, -0.0, 12.669998], [1.45083, 1.5025, 1.719889], [12.192569, 1.5025, 7.205793], [10.772884, 1.5025, 12.689591], [3.153466, -0.0, 3.725591], [1.738705, 0.0, 9.201766], [9.256888, 1.5025, 3.75861], [7.840055, 1.5025, 9.231232], [10.793802, -0.0, 1.139346], [9.379524, 0.0, 6.611709], [7.965348, 0.0, 12.08034], [4.718474, 1.5025, 1.136386], [3.300304, 1.5025, 6.612733], [14.028986, 1.5025, 12.087116], [12.099838, 0.0, 4.340542], [10.68387, 0.0, 9.816099], [6.030913, 1.5025, 4.327768], [4.61227, 1.5025, 9.797132], [9.709868, 0.0, 17.078834], [8.279021, 0.0, 22.575628], [3.628867, 1.5025, 17.068675], [14.357522, 1.5025, 22.575628], [13.62995, 0.0, 17.872761], [12.20767, 0.0, 23.380553], [7.55145, 1.5025, 17.872761], [6.12895, 1.5025, 23.368416], [5.137524, 0.0, 18.834451], [15.870874, 0.0, 24.347336], [11.216025, 1.5025, 18.834451], [9.78979, 1.5025, 24.336573], [10.640985, -0.0, 14.037514], [9.237958, 0.0, 19.535828], [7.814471, -0.0, 25.035076], [4.603245, 1.5025, 14.027423], [15.316458, 1.5025, 19.535828], [13.899697, 1.5025, 25.054668], [14.332254, 0.0, 14.990549], [12.902532, 0.0, 20.497518], [11.471975, -0.0, 25.997338], [8.253961, 1.5025, 15.006565], [6.824032, 1.5025, 20.497518], [5.403921, 1.5025, 25.980118], [6.110062, 0.0, 15.779096], [4.670782, 0.0, 21.298888], [15.442092, 0.0, 26.857577], [12.171844, 1.5025, 15.794397], [10.749282, 1.5025, 21.298888], [9.321847, 1.5025, 26.801849], [15.475107, 0.0, 18.176295], [14.059267, 0.0, 23.685852], [9.396606, 1.5025, 18.176295], [7.970928, 1.5025, 23.676358], [12.480421, -0.0, 14.686745], [11.057376, 0.0, 20.193984], [9.629866, -0.0, 25.695165], [6.421352, 1.5025, 14.671503], [4.978876, 1.5025, 20.193984], [15.712881, 1.5025, 25.729561], [6.525672, -0.0, 17.566594], [5.102132, 0.0, 23.077897], [12.605976, 1.5025, 17.574053], [11.180633, 1.5025, 23.077897], [9.267909, 0.0, 15.309827], [7.84767, 0.0, 20.796619], [6.416861, -0.0, 26.281016], [3.203889, 1.5025, 15.287334], [13.926171, 1.5025, 20.796619], [12.494879, 1.5025, 26.293803]]}}, "run_times": ["r²SCAN relaxation of a strained layer in the DFT code, 2 runs (20 atoms): 39 to 56 s each on 16 vCPUs (AMD EPYC, Intel Xeon).", "r²SCAN bands and permittivity of a strained layer in the DFT code, 2 runs (20 atoms): 90 to 117 s each on 16 vCPUs (AMD EPYC, Intel Xeon).", "r²SCAN, HSE06, dielectric-dependent hybrid and spin–orbit levels of a strained layer in the DFT code, 2 runs (20 atoms): 42 to 67 s each on 16 vCPUs (AMD EPYC).", "r²SCAN relaxation of the superlattice (100 atoms): 63 s on 16 vCPUs (AMD EPYC)."]}